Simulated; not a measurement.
{"formula": "Ca4YbO(BO3)3", "space_group": "Cm", "property": "Bader charges", "method": {"name": "r²SCAN, with Bader's analysis of the density", "program": "our DFT code", "known_error": "In our tests on over 100 crystals, our DFT code's and VASP's mean charges of an element differed by 0.01 e in the median, and by about 0.3 e at most, in perchlorates, where our DFT code's match a calculation with all the electrons."}, "notes": ["Sites are numbered by element in the order of the structure's list, and are given only where an element's atoms differ by 0.05 e or more.", "A Bader charge is not an oxidation state: in a salt it's usually smaller, and in an alloy it also counts how the atoms share the space.", "Our own script averages the atoms' charges, and gives any maximum of the density on a bond between two like atoms of a non-metal or metalloid to those atoms.", "The values leave out spin–orbit coupling.", "The remaining notes are on the crystal's structure and ground state.", "r²SCAN binds trivalent Yb too weakly, by about 0.6 eV for each Yb atom beyond its usual error, and divalent YbCl₂ by 0.4, in our tests against measurement. It also puts Yb's filled 4f levels too high, which narrows the gap of a compound of divalent Yb or closes it.", "Beside the open 4f shell of trivalent Ce, Eu or Yb, the gap in r²SCAN usually opens at the 4f levels, and was 4 to 8 times too narrow in our tests on five oxides.", "With spin–orbit coupling a gap in r²SCAN is usually too narrow, so it needn't be nearer the real one than the gap without.", "r²SCAN can choose the wrong magnetic order, or give one to a crystal that really has none."], "caution": "The crystal's structure or ground state is in some doubt; see the notes after the results.", "values": {"mean_charges_e": {"Ca": 1.61, "Yb": 2.19, "B": 2.4, "O": -1.58}, "charges_of_unlike_sites_e": {"O1": -1.44, "O2": -1.58, "O3": -1.61, "O4": -1.6, "O5": -1.61, "O6": -1.59}, "mean_basin_volumes_Å3": {"Ca": 11.7, "Yb": 12.7, "B": 1.6, "O": 15.6}}, "structure": {"cell": {"a": 8.028, "b": 15.98, "c": 3.497, "beta": 101.17}, "sites": [["Ca", "4b", 0, 0.1117, 0], ["Ca", "4b", 0.1192, 0.3165, 0.3235], ["Yb", "2a", 0.3632, 0, 0.6778], ["B", "2a", 0.7288, 0, 0.3711], ["B", "4b", 0.3081, 0.1932, 0.7534], ["O", "2a", 0.1935, 0, 0.0979], ["O", "2a", 0.5534, 0, 0.275], ["O", "4b", 0.148, 0.1732, 0.5573], ["O", "4b", 0.3156, 0.4254, 0.4189], ["O", "4b", 0.332, 0.2677, 0.9527], ["O", "4b", 0.4432, 0.1396, 0.7468]], "relaxed_in": "r²SCAN", "starting_structure": "a calculated one from the Open Quantum Materials Database"}, "ground_state": {"method": "r²SCAN", "program": "our DFT code", "energy_above_hull_meV_per_atom": 9, "magnetic_order": "ferromagnetic", "kind_of_order_is_decided_in_this_method": false}, "notes_on_the_results": {"notes": ["The remaining notes are on the crystal's structure and ground state.", "The magnetic order is undecided, since the lowest states are too close to rank with confidence."]}, "run_times": {"this_property": ["Our DFT code, r²SCAN single point with Bader charges (18 atoms, 192 k-points, spin-polarised): 1.8 min on 16 vCPUs (AMD EPYC)."]}}